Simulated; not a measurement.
{"property": "binding energies and charge levels of a defect pair", "host": "β-Ga₂O₃", "formula": "Ga2O3", "space_group": "C2/m", "defect": "F on a site of O next to an interstitial O", "symbol": "F_O–O_i", "method": "The defects' values and the gaps are calculated by DFT, and not measured. The main ones are the hybrid HSE06's, with PBE0's and r²SCAN's beside them where those were obtained. The program is the DFT code, a plane-wave PAW code, at 420 eV, with one mean-value k-point in each supercell. In every functional the cell is held at r²SCAN's lattice, and the host's sites and the distances between them are r²SCAN's. At each charge r²SCAN relaxed many starts in the small cell (sites, bonds made or broken, spins and random moves), and the best of those in the main cell. HSE06 then relaxed the best few at the charges that might be stable, with further starts where a carrier might settle on one atom. PBE0, whose gap is wider, relaxed HSE06's lowest states again. Charged cells have Kumagai and Oba's correction (Phys. Rev. B 89, 195205), by our own code, with the static permittivity. Band edges are the perfect crystal's in the same functional, a hybrid's from a coarse mesh plus r²SCAN's change to a fine one, and they aren't shifted to the measured gap. As a check of the size, r²SCAN's lowest structures were relaxed again in the large cell. There is no spin–orbit coupling, dispersion term or vibrational energy. Each run's spin is collinear and fixed. Open shells with no net spin were tried only on dangling bonds in a covalent crystal, or where some moments had turned over by themselves. Holes on separate anions were mostly tried only with parallel spins, so their net spin is undecided.", "known_error": "Against 60 measured levels of pairs, most of them in Si and none a deep one in an oxide, this method's HSE06 missed by 0.09 eV on average and by at most 0.42, so close levels or spins may be in the wrong order, and 14 of the 60 came out metastable or at or beyond a band's edge. Against 18 measured binding energies HSE06 missed by 0.21 eV on average and by at most 0.74, nearly always binding too strongly. Other functionals' values weren't checked against measurements. Levels in wide-gap oxides and nitrides are probably less sure, since they move with the share of exact exchange. The large cell moved about 95% of r²SCAN's levels and bindings by 0.09 eV or less, though it tends to move a layered host's further. Searching 61 defects again, with three times the random moves, found a lower state in HSE06 for 5 of them, by 0.2 to 0.5 eV, and at 7 of 183 stable charges.", "definitions": "The two parts are nearest neighbours of their kinds of site, and an interstitial lies beside its partner or on an atom beside it. A binding energy is the separate parts' energy less the pair's, so it's positive where they attract. At a fixed charge the parts share it in the cheapest way that their counted states allow, which may leave a hole (h⁺) or an electron (e⁻) to the crystal. At a given Fermi level each has its own stable charge, and electrons come and go at that level. A neutral defect is the lowest of its neutral state and its charged ones with their carriers given to the crystal, at the band's edge or self-trapped. Each charge has the lowest sites, shape and spin that were found for it, so a level may join states on unlike sites. Levels are thermodynamic. Stable charges, structures and unlabelled values are HSE06's. A level at or just beyond an edge is of a localised state, and may lie inside the real gap, above all where HSE06's is too narrow. Another functional's values are for the same charges, from its own valence band, and may lie outside its own gap. They're left out where no such state was obtained in it, or its lowest isn't counted. A state isn't counted if a carrier has over 30% of its weight spread on the far half of the atoms, so shallow, hydrogen-like levels are missing, and such a donor or acceptor shows as charged across the gap. Nor is one in which the host breaks down at an extreme charge, by joining its anions with more holes than the parts bring or by further atoms leaving their sites, though most that have a milder charge's shape do count, as do most pairs with v_O at +2. Such states weren't searched in full. A state's energy is its cell's less the perfect cell's, with its electrons exchanged at the valence band's top and no reservoir for its atoms. Its nearest atoms are in Å from its middle. An atom's moment is the spin in its share of the cell, which can be a neighbour's dangling bond's. A small v is a vacancy.", "notes_with_values_in_HSE06_unless_they_name_another_method": ["Some of these results are doubtful; see the notes after them."], "band_gap_eV": {"HSE06": 4.18, "PBE0": 4.9, "r2SCAN": 3.03}, "binding_energies": {"at_fixed_charge": [{"reaction": "F_O(+1) + O_i(+1) → F_O–O_i(+2)", "binding_eV": {"HSE06": -0.18, "PBE0": -0.18, "r2SCAN": -0.19, "r2SCAN_in_the_large_cell": -0.18}}, {"reaction": "F_O(+1) + O_i(0) → F_O–O_i(+1)", "binding_eV": {"HSE06": 0.19, "PBE0": 0.19, "r2SCAN": 0.2, "r2SCAN_in_the_large_cell": 0.21}}, {"reaction": "F_O(+1) + O_i(-2) → F_O–O_i(-1)", "binding_eV": {"HSE06": 2.85, "PBE0": 2.86, "r2SCAN": 2.85, "r2SCAN_in_the_large_cell": 2.86}}], "by_fermi_level_in_HSE06": [{"fermi_level": "the host's own trapped hole's", "reaction": "F_O(+1) + O_i(+1) → F_O–O_i(+2)", "binding_eV": {"HSE06": -0.18}}, {"fermi_level": "mid-gap", "reaction": "F_O(+1) + O_i(0) + 2 e⁻ → F_O–O_i(-1)", "binding_eV": {"HSE06": 0.45}}, {"fermi_level": "the conduction band's bottom", "reaction": "F_O(+1) + O_i(-2) → F_O–O_i(-1)", "binding_eV": {"HSE06": 2.85}}], "between_neutral_defects_in_HSE06": {"binding_eV": {"HSE06": 1.89}, "with_their_carriers_in_the_crystal": ["F_O(+1)"]}}, "stable_charges_in_HSE06": [2, 1, -1], "charge_transition_levels": [{"transition": "(+2/+1)", "above_valence_band_eV": {"HSE06": 1.08, "PBE0": 1.47, "r2SCAN": 0.25, "r2SCAN_in_the_large_cell": 0.26}, "below_conduction_band_in_HSE06_eV": 3.1}, {"transition": "(+1/-1)", "above_valence_band_eV": {"HSE06": 1.97, "PBE0": 2.35, "r2SCAN": 1.02, "r2SCAN_in_the_large_cell": 1.02}, "below_conduction_band_in_HSE06_eV": 2.22}], "levels_of_metastable_charges_between": [{"transition": "(+1/0)", "above_valence_band_eV": {"HSE06": 2.49, "r2SCAN": 1.36}, "below_conduction_band_in_HSE06_eV": 1.7}, {"transition": "(0/-1)", "above_valence_band_eV": {"HSE06": 1.44, "r2SCAN": 0.68}, "below_conduction_band_in_HSE06_eV": 2.74}], "parts_alone": {"F_O": {"stable_charges_in_HSE06": [1], "charge_transition_levels": []}, "O_i": {"stable_charges_in_HSE06": [1, 0, -2], "charge_transition_levels": [{"transition": "(+1/0)", "above_valence_band_eV": {"HSE06": 1.45, "PBE0": 1.84, "r2SCAN": 0.64, "r2SCAN_in_the_large_cell": 0.65}, "below_conduction_band_in_HSE06_eV": 2.73}, {"transition": "(0/-2)", "above_valence_band_eV": {"HSE06": 3.29, "PBE0": 3.69, "r2SCAN": 2.34, "r2SCAN_in_the_large_cell": 2.34}, "below_conduction_band_in_HSE06_eV": 0.89}], "levels_of_metastable_charges_between": [{"transition": "(0/-1)", "above_valence_band_eV": {"HSE06": 3.55, "PBE0": 3.94, "r2SCAN": 2.43, "r2SCAN_in_the_large_cell": 2.43}, "below_conduction_band_in_HSE06_eV": 0.64}, {"transition": "(-1/-2)", "above_valence_band_eV": {"HSE06": 3.04, "PBE0": 3.43, "r2SCAN": 2.25, "r2SCAN_in_the_large_cell": 2.26}, "below_conduction_band_in_HSE06_eV": 1.15}]}}, "states": [{"method": "HSE06", "charge": 2, "stable_for_fermi_levels_eV": [0.0, 1.08], "net_spin_μB": 1, "structure": "One F lies on a 3-fold site of O, with 3 Ga at 1.92 to 2.38 Å and 1 O at 2.38 Å. One O lies 0.89 Å from a 3-fold site of O, with 1 O at 1.30 Å and 1 Ga at 1.97 Å. Those two atoms are 2.38 Å apart. Of the host's other atoms, these have drawn apart: Ga–O from 1.94 to 2.78 Å. Its largest moments, in μB, are 0.52 on O and 0.41 on O.", "energy_eV": {"HSE06": -807.703}, "of_which_Kumagai_Oba_correction_eV": 0.688, "nearest_atoms": ["O -0.10 -1.19 0.04", "F 0.10 1.19 -0.04", "O 0.09 -2.45 0.22", "Ga 0.60 0.98 1.80", "Ga 0.55 -0.48 -1.68", "Ga 0.47 2.68 -1.41", "Ga 0.73 -2.12 2.13", "O -1.44 -0.47 -2.01", "O -2.39 -0.51 1.09", "O 1.58 -0.54 1.94", "O 2.29 -0.51 -0.94"], "next_state_found": {"method": "HSE06", "higher_by_eV": {"HSE06": 0.03}, "net_spin_μB": 1, "structure": "One F lies on a 3-fold site of O, with 3 Ga at 1.94 to 2.20 Å and 1 O at 2.49 Å. One O lies 0.84 Å from a 3-fold site of O, with 1 O at 1.29 Å and 1 Ga at 2.01 Å. Those two atoms are 2.49 Å apart. Of the host's other atoms, these have drawn apart: Ga–O from 1.94 to 2.84 Å. Its largest moments, in μB, are 0.51 on O and 0.43 on O."}}, {"method": "HSE06", "charge": 1, "stable_for_fermi_levels_eV": [1.08, 1.97], "net_spin_μB": 0, "structure": "One F lies on a 3-fold site of O, with 3 Ga at 1.95 to 2.17 Å and 1 O at 2.47 Å. One O lies 0.95 Å from a 3-fold site of O, with 1 O at 1.41 Å and 1 Ga at 1.91 Å. Those two atoms are 2.47 Å apart. Of the host's other atoms, these have drawn apart: Ga–O from 1.94 to 2.72 Å.", "energy_eV": {"HSE06": -806.62}, "of_which_Kumagai_Oba_correction_eV": 0.19, "nearest_atoms": ["O 0.98 -0.45 -0.60", "F -0.98 0.45 0.60", "O 1.65 -1.66 -0.31", "Ga 1.98 0.53 -1.89", "Ga -1.21 0.36 -1.33", "Ga -1.19 2.01 1.91", "Ga -1.20 -1.24 1.94", "O 0.05 0.49 -2.64", "Ga 2.20 -1.21 1.42", "O 1.61 2.02 -0.66", "O -1.32 0.37 3.16", "O -3.04 1.91 1.47"], "next_state_found": {"method": "HSE06", "higher_by_eV": {"HSE06": 0.07}, "net_spin_μB": 0, "structure": "One F lies 0.33 Å from a 3-fold site of O, with 3 Ga at 1.94 to 2.23 Å and 1 O at 2.31 Å. One O lies between the sites, with 1 O at 1.43 Å and 2 Ga at 2.04 to 2.14 Å. Those two atoms are 2.31 Å apart."}}, {"method": "HSE06", "charge": 0, "stable_for_fermi_levels_eV": null, "net_spin_μB": 1, "structure": "One F lies between the sites, with 5 O at 1.92 to 2.45 Å and 2 Ga at 2.04 Å. Its largest moments, in μB, are 0.74 on O and 0.21 on F.", "energy_eV": {"HSE06": -804.135}, "of_which_Kumagai_Oba_correction_eV": 0}, {"method": "HSE06", "charge": -1, "stable_for_fermi_levels_eV": [1.97, 4.18], "net_spin_μB": 0, "structure": "One F lies between the sites, with 2 Ga at 1.93 Å and 6 O at 2.26 to 2.44 Å.", "energy_eV": {"HSE06": -802.69}, "of_which_Kumagai_Oba_correction_eV": 0.095, "nearest_atoms": ["F 0.00 0.00 0.00", "Ga 1.19 1.45 0.45", "Ga 1.19 -1.46 0.45", "O -2.26 0.00 -0.03", "O 0.96 -1.62 -1.39", "O 0.96 1.62 -1.39", "O -0.14 -1.59 1.83", "O -0.14 1.59 1.83", "O 2.30 0.00 0.81", "Ga 1.13 0.00 -2.43"]}], "search": {"charges_tried": [-3, -2, -1, 0, 1, 2, 3], "r2SCAN_relaxations_in_the_small_cell": 444, "r2SCAN_relaxations_in_the_main_cell": 47, "HSE06_relaxations": 27}, "host_crystal": {"lattice": "relaxed in r²SCAN", "primitive_cell_Å": ["0.0000 3.0389 0.0000", "-1.3883 0.0000 5.6397", "6.1273 -1.5195 0.0024"], "atoms_Å": ["Ga 0.7000 0.0000 1.6630", "Ga 4.0390 1.5195 3.9792", "Ga 3.9246 0.0000 1.0480", "Ga 0.8144 1.5195 4.5941", "O 1.1667 0.0000 3.4363", "O 3.5723 1.5195 2.2059", "O 2.0360 0.0000 0.3591", "O 2.7030 1.5195 5.2830", "O 5.0319 0.0000 4.2674", "O -0.2929 1.5195 1.3748"], "static_permittivity_in_r2SCAN_xx_yy_zz": [10.2, 10.4, 12.2], "supercells": {"small": {"atoms": 80, "nearest_image_Å": 9.5}, "main": {"atoms": 170, "nearest_image_Å": 12.6, "matrix": [[-2, -2, -1], [-4, 1, 0], [1, -1, -2]], "k_point": [0.23, -0.188, -0.083]}, "large": {"atoms": 340, "nearest_image_Å": 16.3}}}, "notes_on_the_results": {"notes_with_values_in_HSE06_unless_they_name_another_method": ["F_O–O_i(+2) has more of the host's atoms off their sites than at -1, so its further carriers may be held by the rearranged host as much as by the defect.", "F_O–O_i(+1) has more of the host's atoms off their sites than at -1, so its further carriers may be held by the rearranged host as much as by the defect.", "F_O–O_i(0) is simply an interstitial F, since the O has taken the site back, so its binding is the gain from that exchange.", "F_O–O_i(-1) is simply an interstitial F, since the O has taken the site back, so its binding is the gain from that exchange.", "F_O–O_i(+3) has a state in which atoms of the host have joined or left their sites to take the further holes, which isn't counted. It would lie under the less positive charges for a Fermi level below 0.33 eV.", "O_i(+2) has a state in which atoms of the host have joined or left their sites to take the further holes, which isn't counted. It would lie under the less positive charges for a Fermi level below 0.57 eV.", "In HSE06 the host traps a hole by itself, 0.24 eV from the band's edge, so a further one that a defect holds no more than 0.05 eV deeper isn't counted."]}, "run_times": ["search of many r²SCAN relaxations, four at a time, in the small cell, 12 runs (80 to 81 atoms): 738 to 3,552 s each on 16 vCPUs (AMD EPYC).", "r²SCAN relaxation, in the main cell, 48 runs: 52 to 569 s each on 8 vCPUs (AMD EPYC, Intel Xeon).", "HSE06 band edges, in the primitive cell (10 atoms): 16 s on 32 vCPUs (AMD EPYC).", "r²SCAN band edges, in the primitive cell, 2 runs (10 atoms): 4 to 44 s each on 32 vCPUs (AMD EPYC).", "HSE06 relaxation, in the main cell, 28 runs: 6 to 28 s each on one H100.", "r²SCAN relaxation, in the large cell: 58 s on 32 vCPUs (AMD EPYC).", "r²SCAN relaxation, in the large cell, 3 runs: 7 to 12 s each on one H100.", "PBE0 relaxation, in the main cell, 4 runs: 6 to 11 s each on one H100.", "PBE0 band edges, in the primitive cell (10 atoms): 13 s on 32 vCPUs (AMD EPYC)."]}